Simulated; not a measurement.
{"formula": "K3Ta2AsS11", "space_group": "Cc", "property": "the band gap as a Kohn–Sham gap plus an explicit derivative discontinuity", "method": {"name": "the GLLB-SC potential, starting from the crystal as relaxed in r²SCAN", "program": "GPAW 26.7.0", "run_in": "GLLB-SC", "in_general": "Kuisma and colleagues' potential (2010) models exact exchange, and jumps when an electron is added. It runs self-consistently on the ground state's structure, in any antiferromagnetic order, without spin–orbit coupling. Against measured gaps (Tran and Blaha's list, 2017), at measured cells, ours err by 0.35 eV without bias for 29 common s–p semiconductors. They average 0.8 eV too high for 19 wide-gap insulators, and 0.9 too low for four copper(I) compounds. GPAW gives the levels and the discontinuity, and our own scripts find the band edges. Any check in JDFTx uses pseudopotentials from an atomic solver of our own, since it can't read GPAW's files."}, "values": {"band_gap_in_GLLB-SC_in_eV": 3.18, "excess_of_the_least_direct_gap_over_the_band_gap_in_GLLB-SC_in_eV": 0.07}, "structure": {"cell": {"a": 14.444, "b": 12.679, "c": 9.607, "beta": 99.81}, "sites": [["K", "4a", 0, 0.0661, 0], ["K", "4a", 0.1236, 0.413, 0.7592], ["K", "4a", 0.2455, 0.0709, 0.6598], ["Ta", "4a", 0.1998, 0.23, 0.2801], ["Ta", "4a", 0.3892, 0.2914, 0.098], ["As", "4a", 0.4626, 0.1496, 0.8344], ["S", "4a", 0.0368, 0.1667, 0.6865], ["S", "4a", 0.0974, 0.3024, 0.0721], ["S", "4a", 0.1176, 0.3488, 0.4263], ["S", "4a", 0.1327, 0.0803, 0.3324], ["S", "4a", 0.2048, 0.2047, 0.0263], ["S", "4a", 0.3028, 0.4562, 0.0386], ["S", "4a", 0.3077, 0.4066, 0.2444], ["S", "4a", 0.3315, 0.2506, 0.4795], ["S", "4a", 0.3668, 0.1666, 0.3103], ["S", "4a", 0.4001, 0.3104, 0.844], ["S", "4a", 0.4066, 0.0993, 0.0324]], "relaxed_in": "r²SCAN", "starting_structure": "a measured one from the Crystallography Open Database"}, "notes_on_the_results": {"notes": ["Band gap in GLLB-SC, by GPAW, on the structure that r²SCAN gave: 3.18 eV, indirect, from the zone-boundary point k = (1, 0, 0) to a point near k = (0.84, 0.06, −0.59). At their nearest, the two edges' k-points lie 0.27 Å⁻¹ apart. The least direct gap is 3.25 eV, at a point near k = (0.27, 0.73, −0.32). Here k is in the reciprocal axes of the conventional cell.", "The Kohn–Sham levels lie 2.26 eV apart, and the derivative discontinuity raises the empty ones by 0.93 eV.", "Band gap in r²SCAN itself, by our DFT code in the ground state: 2.13 eV, indirect, from the zone-boundary point k = (1, 0, 0) to a point near k = (0.86, 0, −0.58)."]}, "run_times": {"this_calculation": ["GPAW, GLLB-SC ground state and band-edge search (34 atoms, 12 k-points): 92 min on 16 vCPUs (AMD EPYC)."]}}